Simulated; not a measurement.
{"formula": "Hf2TiIr2In3", "space_group": "Amm2", "property": "Mössbauer parameters", "of": {"nucleus": "193Ir"}, "method": {"name": "r²SCAN", "program": "dft", "known_error": "These runs use's own PAW data, which differ from the ground state's."}, "notes": ["Spin–orbit coupling is left out, which can move the gradients at and beside Hf, Ir and In. In our tests it moved some heavy elements' by next to nothing, and Bi's in Bi₂Se₃ by over half."], "values": {"sites": {"Ir": {"isomer_shift_mm_per_s": 1.48, "quadrupole_splitting_mm_per_s": 2.97, "Vzz_1e21_V_per_m2": 19.1, "asymmetry": 0.27, "Vzz_axis": "along a"}}}, "structure": {"cell": {"a": 3.158, "b": 12.973, "c": 7.436}, "sites": [["Hf", "4d", 0, 0.2101, 0], ["Ti", "2a", 0, 0, 0.37], ["Ir", "4e", 0.5, 0.1625, 0.2933], ["In", "2b", 0.5, 0, 0.0274], ["In", "4e", 0.5, 0.1139, 0.673]], "relaxed_in": "r²SCAN", "starting_structure": "a calculated one from the Open Quantum Materials Database"}, "ground_state": {"method": "r²SCAN", "program": "dft", "energy_above_hull_meV_per_atom": 14, "magnetic_order": "none"}, "notes_on_the_results": {"notes": ["The parameters are for atoms at rest. Velocities are for the γ ray of 73 keV. The splitting has the sign of eQVzz, for the ground level's tabulated quadrupole moment Q of +751 mb (Stone, IAEA, INDC(NDS)-0833, 2021).", "By Löwdin's projections in the DFT code, Ir's d orbitals hold 7.99 electrons, and dxy + dx²−y² − (dxz + dyz)/2 − dz² is +0.10, with z along the axis of Vzz. These counts move charge from anions to cations, so they compare only between sites with like neighbours, and to about 0.03 electron. A positive imbalance makes Vzz more positive, but uneven p orbitals, which aren't counted, often outweigh it.", "The isomer shift is against Ir metal, from the density at the nucleus by a straight line that is fitted to the measured shifts of 7 sites. So few sites make the known error itself unsure, and five of them are complex ions, which we calculated in salts of our own choice."]}, "run_times": {"this_property": ["r²SCAN single point with electric field gradients (8 atoms, 2,688 k-points): 86 s on 16 vCPUs (Intel Xeon).", "r²SCAN single point with electric field gradients on a coarser k-mesh as a check (8 atoms, 1,200 k-points): 3.5 min on 4 vCPUs (Intel Xeon).", "r²SCAN single point (8 atoms, 600 k-points): 58 s on 4 vCPUs (AMD EPYC).", "Together these used 41 vCPU-minutes."]}}